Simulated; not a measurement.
{"formula": "Zr2VS4", "space_group": "C2/m", "property": "magnetic ground state among collinear orders", "method": {"name": "r²SCAN", "program": "dft", "known_error": "On metals of V to Ni other than oxides and halides in our tests, it told rightly whether a magnet has a net moment or is an antiferromagnet in 82 of 96, made strong magnets' net moments 14% too large on average, and gave moments to 13 of 22 that have no magnetic order. Its competing phases and elements may have used any of our builds. Put on one zero, their energies agreed within 0.13 meV per atom in nine of ten, but about one magnetic run in fifty ended in another state."}, "notes": ["The moments are spins alone, and a site's is that within a sphere whose radius is about 0.4 of its atom's shortest bond.", "Plain r²SCAN's moments in the antiferromagnetic metals that we tested were about right where the measured ones are large, but 1 to 2 μB too high where those are about 2 μB or less. Plain r²SCAN also gives moments, small or large, to many metals that have no magnetic order.", "Without a U, r²SCAN can turn an insulating sulfide or selenide with moments into a metal, as r²SCAN did GaV₄S₈ in our tests, though most such metals had no gap in HSE06 either."], "caution": "Some of these results are doubtful; see the notes after them.", "values": {"magnetic_order": "antiferromagnetic", "kind_of_order_is_decided_in_this_method": true, "net_moment_μB_per_formula_unit": 0.0, "site_moments_μB": {"Zr": [0.04, -0.04], "V": [2.04, -2.04]}, "list_of_orders": [{"order": "the ground state's order (spins opposed in all of the V–V pairs at 3.56 Å and half at 6.24 Å)", "energy_meV_per_magnetic_atom": -47}, {"order": "spins opposed in all of the V–V pairs at 3.56 Å and all at 6.24 Å", "energy_meV_per_magnetic_atom": -42}, {"order": "spins opposed in all of the V–V pairs at 3.56 Å and none at 6.24 Å", "energy_meV_per_magnetic_atom": -42}, {"order": "spins opposed in half of the V–V pairs at 3.56 Å and half at 6.24 Å", "energy_meV_per_magnetic_atom": -36}, {"order": "parallel spins", "energy_meV_per_magnetic_atom": 0}]}, "structure": {"cell": {"a": 13.625, "b": 3.533, "c": 6.251, "beta": 117.4}, "sites": [["Zr", "4i", 0.2578, 0, 0.2466], ["V", "2a", 0, 0, 0], ["S", "4i", 0.1166, 0, 0.7948], ["S", "4i", 0.3781, 0, 0.7179]], "relaxed_in": "r²SCAN", "starting_structure": "a calculated one from the Alexandria database"}, "ground_state": {"method": "r²SCAN", "program": "dft", "energy_above_hull_meV_per_atom": 27}, "notes_on_the_results": {"notes": ["By their coarse meshes of k-points, the list's energies can be several meV off.", "Spins are opposed in all of the V–V pairs at 3.53 Å.", "This is the lowest state found from 11 collinear starts. The list's distances and energies, per V, are from rougher runs with fewer k-points, on the structure relaxed from parallel spins. With the two compared states relaxed and with the full k-points, this state lies 52 meV per V below parallel spins. The list leaves out further states, from −35 up."]}}